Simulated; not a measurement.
{"formula": "CaBiO3", "space_group": "P2_1/c", "property": "electric field gradients and quadrupole couplings", "method": {"name": "r²SCAN", "program": "dft", "known_error": "In our tests on 74 crystals, 83 quadrupole couplings of various elements lay typically 10% from the measured ones, and within 25% four times in five, though small ones can be far off."}, "notes": ["The gradients are for atoms at rest. Vzz is the tensor's principal value of largest size. A coupling is the size of eQVzz/h, for the isotope's tabulated quadrupole moment Q (Stone, IAEA, INDC(NDS)-0833, 2021, and for Bi arXiv:2503.19488). A site's number counts its element's sites in the structure's order. The gradients are calculated with harder PAW data than usual, which can change the gradients at elements other than Bi by about a tenth.", "Spin–orbit coupling is left out, which can move the gradients at and beside Bi. In our tests it moved some heavy elements' by next to nothing, and Bi's in Bi₂Se₃ by over half.", "The remaining notes are on the crystal's structure and ground state.", "With spin–orbit coupling a gap in r²SCAN is usually too narrow, so it needn't be nearer the real one than the gap without."], "caution": "Some of these results are doubtful; see the notes after them.", "values": {"sites": {"Ca": {"Vzz_1e21_V_per_m2": -3.43, "asymmetry": 0.67, "isotope": "43Ca", "quadrupole_coupling_size_MHz": 3.38, "highest_NQR_line_MHz": 0.69}, "Bi1": {"Vzz_1e21_V_per_m2": 8.43, "asymmetry": 0.61, "Vzz_axis": "at 68° to its shortest bond (to O)", "isotope": "209Bi", "quadrupole_coupling_size_MHz": 86.0, "highest_NQR_line_MHz": 13.9}, "Bi2": {"Vzz_1e21_V_per_m2": 5.97, "asymmetry": 0.92, "Vzz_axis": "at 73° to its shortest bond (to O)", "isotope": "209Bi", "quadrupole_coupling_size_MHz": 60.9, "highest_NQR_line_MHz": 9.42}, "O1": {"Vzz_1e21_V_per_m2": 10.5, "asymmetry": 0.07, "isotope": "17O", "quadrupole_coupling_size_MHz": 6.47, "highest_NQR_line_MHz": 1.94}, "O2": {"Vzz_1e21_V_per_m2": 9.89, "asymmetry": 0.03, "isotope": "17O", "quadrupole_coupling_size_MHz": 6.12, "highest_NQR_line_MHz": 1.84}, "O3": {"Vzz_1e21_V_per_m2": 9.78, "asymmetry": 0.2, "isotope": "17O", "quadrupole_coupling_size_MHz": 6.06, "highest_NQR_line_MHz": 1.8}}}, "structure": {"cell": {"a": 5.744, "b": 6.014, "c": 10.081, "beta": 124.41}, "sites": [["Ca", "4e", 0.228, 0.0566, 0.7445], ["Bi", "2a", 0, 0, 0], ["Bi", "2d", 0.5, 0, 0.5], ["O", "4e", 0.1395, 0.1807, 0.4393], ["O", "4e", 0.2458, 0.7087, 0.4213], ["O", "4e", 0.3971, 0.0692, 0.265]], "relaxed_in": "r²SCAN", "starting_structure": "a calculated one from the Open Quantum Materials Database"}, "ground_state": {"method": "r²SCAN", "program": "dft", "energy_above_hull_meV_per_atom": 20, "magnetic_order": "none"}, "notes_on_the_results": {"notes": ["By Löwdin's projections, Bi1's p orbital along the axis of Vzz holds 0.53 electrons, and the two across it 0.54 each on average; Bi2's p orbital along the axis of Vzz holds 0.57 electrons, and the two across it 0.58 each on average. These counts move charge from anions to cations, so they compare only between sites with like neighbours, and to about 0.03 electron. In our tests an imbalance of under 0.2 electron followed the gradient poorly.", "Where the asymmetry is near 1, Vzz's sign and axis say little.", "The remaining notes are on the crystal's structure and ground state.", "The crystal's relaxation began in space group P2_1 with 20 atoms in the primitive cell, and ended within 0.03 Å of the higher symmetry of space group P2_1/c.", "The crystal lies 20 meV per atom above another structure of this formula, one from OQMD in space group R3.", "At its size, the gap in r²SCAN is typically 20 to 40% too narrow, by our tests, and can be under half the real one."]}, "run_times": {"this_property": ["r²SCAN single point with electric field gradients (20 atoms, 140 k-points, 800 eV cutoff): 37 s on 16 vCPUs (AMD EPYC).", "r²SCAN single point (20 atoms, 140 k-points): 22 s on 16 vCPUs (AMD EPYC).", "Together these used 16 vCPU-minutes."]}}